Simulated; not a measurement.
{"formula": "K2SnGeBr6", "space_group": "R3", "property": "refractive index and optical absorption", "method": {"name": "r²SCAN+rVV10 by independent particles, moved to HSE06's gap, without excitons, local fields, phonons or spin–orbit coupling", "program": "dft", "known_error": "In our tests on 54 crystals with direct gaps over 1.2 eV, it missed the refractive index measured below the gap by 3% on average, while Abbe numbers were about a quarter too high, and absorption near the edge was often only half the measured."}, "notes": ["The onsets share the error of HSE06's gap. In our tests on 31 oxides and halides of Zn, Cd, Ga, In, Ge, Sn or Sb, HSE06's gap was nearly always narrower than the measured one, by 0.55 eV on average.", "If this is a halide perovskite, its gap with the coupling is far too narrow: in our tests by 0.5 eV with germanium, and in static cubic cells by 1.1 to 2.1 with tin and 1.5 with lead.", "The remaining notes are on the crystal's structure and ground state.", "The gap of a halide in r²SCAN+rVV10 is typically 25 to 35% too narrow, by our tests.", "With spin–orbit coupling a gap in r²SCAN+rVV10 is usually too narrow, so it needn't be nearer the real one than the gap without."], "caution": "Some of these results are doubtful; see the notes after them.", "values": {"refractive_index_at_long_wavelengths": 2.11, "electronic_permittivity": 4.45, "refractive_index_at_589_nm": 2.39, "refractive_index_at_589_nm_by_polarisation": {"across c": 2.4, "along c": 2.36}, "birefringence_at_long_wavelengths": 0.014, "birefringence_at_589_nm": 0.039, "abbe_number": null, "onset_of_direct_absorption_at_1_per_μm_eV": 2.19, "onset_above_band_gap_eV": 0.03, "onset_of_direct_absorption_at_10_per_μm_eV": 2.83, "direct_absorption_at_589_nm_per_μm": 0, "efficiency_of_an_ideal_solar_cell_0.5_μm_thick_by_direct_absorption_percent": 18.4}, "structure": {"cell": {"a": 7.735, "c": 20.396}, "sites": [["K", "3a", 0, 0, 0], ["K", "3a", 0, 0, 0.5005], ["Sn", "3a", 0, 0, 0.7135], ["Ge", "3a", 0, 0, 0.2154], ["Br", "9b", 0.0019, 0.6001, 0.4508], ["Br", "9b", 0.0212, 0.4135, 0.9474]], "relaxed_in": "r²SCAN+rVV10", "starting_structure": "a calculated one from the Alexandria database"}, "ground_state": {"method": "r²SCAN+rVV10", "program": "dft", "energy_above_hull_meV_per_atom": 42, "magnetic_order": "none"}, "notes_on_the_results": {"notes": ["Every transition is moved up by 0.36 eV, which makes the least direct gap 2.16 eV, as in HSE06. That is also its band gap.", "The transition across r²SCAN+rVV10's least direct gap, at Γ, is allowed: its Kane energy 2|p|²/m is 4.96 eV, as a mean over polarisations (7.4 across c and 0.00 along c). That is summed over the 2 transitions within about 0.03 eV of the lowest. Another strong transition lies only 0.08 eV higher, and isn't counted.", "The polarisations' onsets lie close together: their spread, from where one reaches 1 per μm to where all do, is 0.07 eV.", "Up to 9 eV, the mean ε₂, smoothed by 0.1 eV, has peaks of 4.0 at 3.4 eV and 4.4 at 5.5 eV.", "The mean index rises by 0.2096 from 656 to 486 nm, for an Abbe number of 6.6, which doesn't count, since the crystal absorbs at or near those wavelengths.", "Sunlight (AM1.5G) offers 11.4 mA/cm² above the band gap of 2.16 eV, of which a film 500 nm thick on a mirror, with no reflection at its front, absorbs 10.8. With only the radiative loss of a perfect absorber with that gap, a film's efficiency would be 18.4%.", "Spin–orbit coupling, which is left out, narrows the least direct gap by 0.21 eV, and may move the onsets by as much. The absorption at 589 nm could then be much stronger."]}, "run_times": {"this_property": ["HSE06 single point with band energies (10 atoms, 3×3×3 k-mesh, bands at 1 k-point): 12 s on 16 vCPUs (Intel Xeon).", "r²SCAN+rVV10 single point with independent-particle optics (10 atoms, 4×4×4 k-mesh, 105 bands, k·p interpolation between the k-points): 68 s on 4 vCPUs (Intel Xeon).", "r²SCAN+rVV10 single point with independent-particle optics (10 atoms, 4×4×4 k-mesh, 1 k-point for the optics, 21 empty bands): 72 s on 4 vCPUs (Intel Xeon).", "Together these used 13 vCPU-minutes."]}}